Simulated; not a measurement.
{"formula": "Na2MgIn", "space_group": "F-43m", "property": "optical response and colour of a metal", "method": {"name": "r²SCAN", "program": "dft", "known_error": "In our tests on 21 metals, its reflectance near 633 nm missed the measured one by 4 percentage points in the median, but by 19 to 28 in copper, TiN and AuAl₂, and in an earlier test by 38 in VN."}, "notes": ["The spectrum is that of independent particles, without local fields or spin–orbit coupling. The free electrons' damping isn't calculated, but taken as 0.1 eV. The transitions between bands are smeared by 0.1 eV, and their lifetimes, which would smooth peaks and dips, are left out.", "A reflectance is a flat surface's at normal incidence, and the colour is that of its mirror reflection in daylight. They and ε are means over polarisations. The film is free-standing and has that mean ε, and the sunlight is AM1.5G. The sphere is far smaller than the wavelength, and a value for a range is a mean over photon energy.", "The lowest plasmon is taken as the first energy at which ε₁ rises through zero with an ε₂ under 2, or under 5 if that zero is sharp. The strongest peak of energy loss can lie far higher. Over 8 eV ε₁ often grazes zero, so the plasmon can be many eV wide, and another zero could have counted. Its energy hasn't been tested against measurement."], "values": {"unscreened_plasma_energy_of_free_electrons_eV": 5.0, "lowest_plasmon_eV": 9.63, "interband_onset_eV": null, "reflectance_percent": {"450 nm": 71, "550 nm": 70, "633 nm": 71, "650 nm": 68}, "permittivity_at_633_nm": {"ε1": -14, "ε2": 40}, "interband_ε2": {"0.5 eV": 26, "0.75 eV": 24, "1 eV": 11, "1.25 eV": 4.8, "1.5 eV": 6.8, "2 eV": 35, "3 eV": 7.6, "5 eV": 1.3}, "plasmonic_quality_−ε1/ε2_at_633_nm": 0.35, "colour_CIELAB": {"L*": 87, "a*": 1, "b*": 0, "C*": 1}, "sunlight_absorbed_by_an_opaque_piece_percent": 35, "daylight_through_a_10_nm_film_percent": 18, "absorption_of_a_small_sphere_in_water_um2_per_um3": {"400 to 700 nm": 13, "700 to 1350 nm": 7.5}, "mean_interband_ε2_from_800_to_2500_nm": 13}, "structure": {"cell": {"a": 7.399}, "sites": [["Na", "4a", 0, 0, 0], ["Na", "4c", 0.25, 0.25, 0.25], ["Mg", "4b", 0.5, 0.5, 0.5], ["In", "4d", 0.75, 0.75, 0.75]], "relaxed_in": "r²SCAN", "starting_structure": "a calculated one from the Alexandria database"}, "ground_state": {"method": "r²SCAN", "program": "dft", "energy_above_hull_meV_per_atom": 12, "magnetic_order": "none"}, "notes_on_the_results": {"notes": ["The mean ε₁ first rises through zero at 1.33 eV, but with an ε₂ of 5.1 that is too damped to count as a plasmon. The lowest zero that is sharp, or has little loss, is the plasmon at 9.63 eV.", "Up to 8 eV, the mean ε₂ of the transitions between bands has a local peak of 47 at 1.9 eV. It is already over 1 at 0.3 eV, the lowest energy that is looked at, so no onset is given. A clear window, in which it stays under 1 just above the plasmon, is looked for only where the plasmon lies under 5 eV.", "Between 0.5 and 5 eV, a small sphere of it in water absorbs with its most prominent peak at 1.29 eV, where its cross-section for each volume is 25 μm² per μm³ and ε is −2.6 + 5.5i. By 5 eV that cross-section has risen further, to 406. The sphere's plasmon needs ε₁ near −3.5 and a small ε₂."]}, "run_times": {"this_property": ["r²SCAN single point with independent-particle optics (4 atoms, 9×9×9 k-mesh, 50 bands, k·p interpolation between the k-points): 30 s on 4 vCPUs (Intel Xeon)."]}}